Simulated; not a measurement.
{"formula": "Cu8O8(NO3)", "space_group": "Fmm2", "property": "magnetic moments under pressure", "method": {"name": "r²SCAN, from cells of slightly less and more volume with the shape and atoms relaxed, at 0 K", "program": "dft", "known_error": "In our tests of r²SCAN on three strongly magnetic metals, the net moment's fall with pressure was within 12% of the measured one in two of them, but three times too small in YFe₂, and in 29 crystals whose d ln m/d ln V was 1 or more, another meta-GGA found no magnetic order in half, and typically differed by a factor of two in the rest."}, "notes": ["The remaining notes are on the crystal's structure and ground state.", "Without a U, r²SCAN can turn an insulating oxide or halide with moments into a metal.", "r²SCAN can give a metal moments that are too large, or that the real one lacks, and can choose the wrong order."], "caution": "Some of these results are doubtful; see the notes after them.", "structure": {"cell": {"a": 8.898, "b": 9.325, "c": 10.124}, "sites": [["Cu", "4a", 0, 0, 0], ["Cu", "4a", 0, 0, 0.2346], ["Cu", "8b", 0.25, 0.25, 0.1145], ["Cu", "8c", 0, 0.2482, 0.8621], ["Cu", "8d", 0.2492, 0, 0.3641], ["N", "4a", 0, 0, 0.6252], ["O", "4a", 0, 0, 0.7497], ["O", "8c", 0, 0.1168, 0.5655], ["O", "16e", 0.1483, 0.1431, 0.2566], ["O", "16e", 0.148, 0.14, 0.9735]], "relaxed_in": "r²SCAN", "starting_structure": "a calculated one from the Materials Project"}, "values": {"log_moment_slope_with_log_volume": 0.26, "hydrostatic_bulk_modulus_GPa": 138}, "ground_state": {"method": "r²SCAN", "program": "dft", "energy_above_hull_meV_per_atom": 50, "magnetic_order": "ferrimagnetic", "kind_of_order_is_decided_in_this_method": false}, "notes_on_the_results": {"notes": ["With 2% less and more volume (steps of 0.02 in ln V), and the shape and atoms relaxed, in the same magnetic order, the pressure changes by +2.89 and −2.62 GPa, which is a bulk modulus of 138 GPa. Each 1% of volume changes a by 0.42%, b by 0.25% and c by 0.33%.", "The integral of the spin density's size, which is 0.27 μB per atom, changes by −0.60% when squeezed and by +0.46% when stretched, so d ln m/d ln V is 0.26. The net moment doesn't change.", "Its elastic constants didn't settle whether the structure is mechanically stable, and these results are for it with its symmetry kept.", "The remaining notes are on the crystal's structure and ground state.", "The magnetic order is undecided, since the lowest states are too close to rank with confidence."]}, "run_times": {"this_property": ["r²SCAN relaxation in a fixed cell, 7 runs (20 atoms, 448 k-points, spin-polarised): from 85 s (2 steps) to 5.1 min (5 steps) on 16 vCPUs, summing to 17 min."]}}